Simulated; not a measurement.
{"title": "A matched pair for the selective deposition of Mo: MoCl₅, with aniline as the inhibitor, on Mo(110) and on GaN", "precursor": "MoCl₅ [molybdenum pentachloride]", "inhibitor": "aniline", "co-reactant": "H₂ [hydrogen]", "series": ["Selective deposition: MoCl₅ [molybdenum pentachloride], after aniline, on two surfaces. The first is bare Mo(110), and the second is each member in turn"], "method": "Plane-wave PAW DFT, on periodic slabs. Learned potentials quenched any glass and proposed the poses and paths, and r²SCAN+rVV10 refined the lowest, so it gives the structures, bond lengths and charges. The other functionals' energies are single points on those structures, with hybrids only where the slab has a gap. A lower pose or path may exist, and only a few sorts of first reaction were searched. On a layer those were up to three sorts at what is left of the surface, and one attack on the inhibitor.", "known_errors": "Such calculations failed our test of whether they predict a measured selectivity. A kinetic rule, which we fixed beforehand, turned their energies into a call of growth on one surface, on the other, or with no selectivity. It was right for 22 of 50 published cases (44%), where always saying “no selectivity” is right for 25. Of the 25 selective cases it got 6 and had 3 backwards, and it called 9 of the other 25 selective. Where all the functionals agreed it was right for 19 of 38. On 24 further cases it got 11, as does that same guess. This tests the slabs, the energies and that rule together, and says nothing of any one energy's accuracy. The simpler comparisons of rates that are given here weren't tested themselves, and neither they nor the methods' agreement should be read as a forecast of whether or where a film grows. Each surface is one small, ideal patch, which is taken to stay as it is. A rate is that of the most reactive site that was found, however scarce, so a face with few such sites can seem as reactive as one with many. Steps, grain boundaries, dirt, later reactions, the precursor's decomposition in the gas and the growth of nuclei are left out, so a ratio of first steps' rates isn't a film's selectivity. This method's transition states missed our check against measurements: r²SCAN+rVV10 put 18 of 19, mostly of small molecules on silicon and metals, lower against the gas than experiments do, and was off by 0.38 eV on average (76% of their mean size, or 3.7 decades in a rate at 250 °C), and rev-vdW-DF2 by 0.30 eV (59%). A second check judged r²SCAN+rVV10's mean errors by pass marks that we fixed beforehand. Its measurements are mostly of small molecules, and its desorptions mostly of weakly bound ones, near 200 K. The 55 free-energy barriers to desorption from metals were 22% off, mostly too high, which passes, but is no better than guessing one value for all (rev-vdW-DF2 was 30% off, mostly too low, and misses). Without Au and Ag r²SCAN+rVV10's error is 32%, which would miss. The 31 on bare oxides and graphite were 18% off, which passes (rev-vdW-DF2 was 29% off, and misses). The 20 prefactors of desorption were 1.5 decades off, mostly too high, which only just passes, but is no better than guessing one value for all. The 16 free-energy barriers to a first reaction on metals were 26% off, mostly too low, which misses (rev-vdW-DF2 was 26% off, mostly too low, and misses). The 14 free-energy barriers to a layer's decomposition on metals were 51% off, mostly too high, which misses, and is no better than guessing one value for all (rev-vdW-DF2 was 50% off, and misses). The worst was four times too high, in a perfect layer that left its fragments no free site, and 3 more layers gave no value. The 10 chances that a precursor reacts at a collision were 4.2 decades off, too high in 8, which misses, and is no better than guessing one value for all (rev-vdW-DF2 was 4.0 decades off, too high in 8, and misses). About half of those references are our estimates from the dose that saturates a face, whereas the calculation is for its best site. The 12 chances that H₂ or CH₄ reacts at a collision with a metal were 1.6 decades off, too high in 12, which passes (rev-vdW-DF2 was 1.0 decades off, too high in 10, and passes). The 43 full layers' densities were 27% off, which misses. On metals the outcome was right for 42 of 43 molecules that react on heating, and 18 of 27 that leave whole, which misses. Another 5 of its slowest cases hadn't ended. No rate was checked for a precursor of Mo, Ru or Hf, on a native oxide, or for any precursor on a layer. The GaN slab isn't in its lowest form. The values here count from the slab as it was prepared, unless they say otherwise.", "definitions": "Energies are electronic ones, in eV, with no zero-point term. A binding energy, a top and a reaction energy count from the surface and the molecule apart, and are negative where they lie lower. A reaction's top is its highest saddle, or what stands in for one, and its products may lie higher still. Its barrier is that top above the whole molecule's bound state, as it's given. No barrier was searched between that state and the gas or a path's start, so the desorption barrier is taken as the binding's size. A reaction's values are those of the site where its path was followed, and its product may lie lower at another. A table of the fastest reaction's rates takes each method's own fastest at each temperature. But on a layer each reaction's way in from the gas was followed too, and gives the top where it's the harder step. A layer's loss counts from the intact layer, with any co-reactant apart. It's that of one of the better-held molecules, so a weaker one may go sooner, and the last ones later. A method that has no value for it is given r²SCAN+rVV10's in the fates. Those and the uptakes are a freshly dosed layer's, before any co-reactant. A star marks what is bound to the surface, and ·H a molecule or ligand that has taken up a hydrogen.", "rates": {"about": "Rates are by transition-state theory, from each named method's energies on r²SCAN+rVV10's structures, with a value for each temperature. The spread is the range of the methods' logarithms. rev-vdW-DF2 and optB88-vdW are close kin, so their agreement shows little. Gases are ideal, with their translation, rigid rotation, symmetry number and spin. Calculated vibrations are r²SCAN+rVV10's harmonic ones, of the whole molecule and of the surface's light atoms that it engages. A small imaginary one counts as real, and any under 50 cm⁻¹ is raised to that. Vibrations from the clean face are r²SCAN+rVV10's harmonic ones for the same sort of state without the inhibitor, so they leave out any entropy that crowding takes. Estimated vibrations come from a rule of ours, which turns a gas's rigid motions into soft vibrations and is fitted to calculated ones, so their prefactors are only typical ones. On 919 calculated states, most of them outside that fit, it misses the free energy's thermal part by 12% on average (about 13-fold in a rate at 280 °C), and by far more with bulky ligands, so it's shifted to match a like calculated state where there is one. Every site is taken to cover 0.2 nm², to match the calculated one, to ignore its neighbours and to trap each molecule that strikes it while it's empty. Desorption follows from that by detailed balance. “At once” marks a constant over kT/h, about 10¹³ s⁻¹, where this theory fails and no spread is given. A reaction's rate is how fast an unreacted site is converted for good, if that were its only reaction. A product can fall back until its by-product leaves, or until a further step uses it up, which is assumed to take a second. Only the time that a site spends unreacted is counted, so a rate can exceed that step's. A reaction with no barrier, whose product lies below the bound molecule, is taken straight from the gas, with no wait as that molecule, so its rate is an upper limit. A layer's group that leaves as a molecule counts as lost only once it's in the gas. An H atom that splits off an arriving molecule on a metal is assumed not to return. The rate includes the wait for a molecule, so it can't exceed the collisions, and methods that all reach that limit may still differ on the barrier. Tunnelling, other conformers and a weakly bound molecule's free gliding are left out, so the spread isn't the whole error. These are single steps on an ideal face, and not rates of growth.", "celsius": [250, 400, 550], "pressures_Pa": {"precursor": 10, "inhibitor": 100, "co-reactant": 100}}, "surfaces": {"Mo(110)": {"is": "bare Mo(110)", "work_function_eV": {"r²SCAN+rVV10": 4.74}}, "GaN": {"is": "GaN(0001), with OH on three in four of the top Ga atoms and H₂O on the rest", "note": "The slab is undoped, so the field of the crystal's spontaneous polarisation isn't screened by carriers.", "slab's_band_edges_from_the_vacuum_eV": {"r²SCAN+rVV10": {"highest_filled": -6.6, "lowest_empty": -3.56}, "HSE06-D3(BJ)": {"highest_filled": -7.2, "lowest_empty": -3.44}}}}, "precursor_on_the_clean_surfaces": {"Mo(110)": {"cell": "1.12 nm², 64 atoms before the gas, 3×3 k-points and 510 eV", "doubts": ["Some of these results are doubtful; see the notes after them."], "whole_molecule": {"held_by": "4 bonds between its Mo and the face's Mo and 8 bonds between its Cl and the face's Mo", "shortest_distances_Å": {"its Mo to the face's Mo": 2.58, "its Cl to the face's Mo": 2.41}, "its_most_stretched_bond": "Mo–Cl, by 16%", "bader_charge_of_the_bound_molecule_e": -1.8, "binding_energy_eV": {"r²SCAN+rVV10": -6.78, "rev-vdW-DF2": -6.31, "optB88-vdW": -6.23, "spread": "0.55 eV (8%)"}, "vibrations": "calculated", "desorption": {"log10_prefactor_per_second_at_400_C": 17.4, "log10_rate_constant_per_second": {"r²SCAN+rVV10": [-46.6, -32.3, -23.3], "rev-vdW-DF2": [-42.0, -28.8, -20.4], "optB88-vdW": [-41.3, -28.2, -19.9], "spread": [5.3, 4.1, 3.4]}}}, "fastest_reaction_by_r²SCAN+rVV10_at_400_C": {"equation": "MoCl₅ → MoCl₄* + Cl*", "doubts": ["Some of these results are doubtful; see the notes after them."], "sort": "scission of its Mo–Cl bond", "bader_charge_of_the_gas's_atoms_at_its_end_e": -2.19, "reaction_energy_eV": {"r²SCAN+rVV10": -7.56, "rev-vdW-DF2": -6.98, "optB88-vdW": -6.85, "spread": "0.71 eV (9%)"}, "vibrations": "calculated", "notes_on_the_results": {"doubts": ["No barrier was found on the path to its product, so its rate is an upper limit."]}}, "log10_rate_of_the_fastest_reaction_per_site_per_second": {"r²SCAN+rVV10": [4.1, 4.1, 4.0], "rev-vdW-DF2": [4.1, 4.1, 4.0], "optB88-vdW": [4.1, 4.1, 4.0], "spread": [0.0, 0.0, 0.0]}, "notes_on_the_results": {"doubts": ["The search for poses also met a reacted state (MoCl₅ → MoCl₃* + Cl* + Cl*) at about -7.7 eV in r²SCAN+rVV10, below the bound molecule and every product on the surface that is given. No path to it is given, so the molecule may be held more firmly than these values and rates suggest."]}}, "GaN": {"cell": "1.05 nm², 132 atoms before the gas, 2×2 k-points and 540 eV", "doubts": ["Some of these results are doubtful; see the notes after them."], "whole_molecule": {"held_by": "1 bond between its Mo and the face's O and 6 hydrogen bonds between its Cl and the face's H", "shortest_distances_Å": {"its Mo to the face's O": 1.83, "its Cl to the face's H": 1.94}, "its_most_stretched_bond": "Mo–Cl, by 10%", "bader_charge_of_the_bound_molecule_e": -0.41, "binding_energy_eV": {"r²SCAN+rVV10": -1.94, "rev-vdW-DF2": -1.69, "optB88-vdW": -1.85, "HSE06-D3(BJ)": -2.2, "spread": "0.51 eV (26%)"}, "vibrations": "calculated", "desorption": {"log10_prefactor_per_second_at_400_C": 19.6, "log10_rate_constant_per_second": {"r²SCAN+rVV10": [1.4, 5.5, 8.1], "rev-vdW-DF2": [3.8, 7.4, 9.6], "optB88-vdW": [2.3, 6.2, 8.6], "HSE06-D3(BJ)": [-1.1, 3.6, 6.5], "spread": [4.9, 3.8, 3.1]}}}, "fastest_reaction_by_r²SCAN+rVV10_at_400_C": {"equation": "O–H* + MoCl₅ → O–MoCl₄* + HCl", "sort": "exchange of its Cl with the face's O–H", "lengths_at_its_top_Å": {"O–H, parting": 1.02, "H–Cl, forming": 1.81, "Mo–O, forming": 1.82}, "barrier_eV": {"r²SCAN+rVV10": 1.18, "rev-vdW-DF2": 1.16, "optB88-vdW": 1.15, "HSE06-D3(BJ)": 1.22, "spread": "0.07 eV (6%)"}, "top_eV": {"r²SCAN+rVV10": -0.76, "rev-vdW-DF2": -0.52, "optB88-vdW": -0.7, "HSE06-D3(BJ)": -0.98, "ωB97M-V": -0.66, "spread": "0.46 eV (61%)"}, "reaction_energy_with_the_by_product_in_the_gas_eV": {"r²SCAN+rVV10": -0.84, "rev-vdW-DF2": -0.65, "optB88-vdW": -0.82, "HSE06-D3(BJ)": -1.14, "ωB97M-V": -1.09, "spread": "0.49 eV (58%)"}, "desorption_barrier_of_the_by_product_eV": {"r²SCAN+rVV10": 0.31, "rev-vdW-DF2": 0.26, "optB88-vdW": 0.3, "HSE06-D3(BJ)": 0.3, "ωB97M-V": 0.19, "spread": "0.12 eV (39%)"}, "vibrations": "calculated", "log10_prefactor_per_second_at_400_C": 12.5}, "log10_rate_of_the_fastest_reaction_per_site_per_second": {"r²SCAN+rVV10": [1.6, 2.6, 1.6], "rev-vdW-DF2": [1.6, 0.9, 0.1], "optB88-vdW": [1.9, 2.2, 1.2], "HSE06-D3(BJ)": [1.2, 3.5, 2.9], "spread": [0.7, 2.6, 2.8]}, "other_reactions": [{"equation": "MoCl₅ → MoCl₅*, with new covalent bonds", "no_result": "DFT followed it, but its top, its product or its rate was unsound, so its values are left out. As calculated it wasn't clearly faster than those that are given, though it might be."}], "notes_on_the_results": {"doubts": ["3 of the face's protons moved to, or well towards, another atom under the bound molecule. The binding includes that, and no barrier to it was searched for.", "The search for poses also met a reacted state (MoCl₅ → MoCl₄(O)* + Cl*, with what it took from the face in brackets) at about -2.3 eV in r²SCAN+rVV10, below the bound molecule and every product on the surface that is given. No path to it is given, so the molecule may be held more firmly than these values and rates suggest."]}}}, "inhibitor_on_the_clean_surfaces": {"Mo(110)": {"cell": "1.12 nm², 64 atoms before the gas, 3×3 k-points and 510 eV", "whole_molecule": {"held_by": "10 bonds between its C and the face's Mo and 1 bond between its N and the face's Mo", "shortest_distances_Å": {"its C to the face's Mo": 2.2, "its N to the face's Mo": 2.3}, "its_most_stretched_bond": "C–C, by 5%", "bader_charge_of_the_bound_molecule_e": -0.97, "binding_energy_eV": {"r²SCAN+rVV10": -3.47, "rev-vdW-DF2": -3.16, "optB88-vdW": -2.94, "spread": "0.53 eV (15%)"}, "vibrations": "calculated", "desorption": {"log10_prefactor_per_second_at_400_C": 18.8, "log10_rate_constant_per_second": {"r²SCAN+rVV10": [-14.3, -6.9, -2.2], "rev-vdW-DF2": [-11.3, -4.6, -0.3], "optB88-vdW": [-9.2, -2.9, 1.0], "spread": [5.1, 4.0, 3.2]}}}, "fastest_reaction_by_r²SCAN+rVV10_at_400_C": {"equation": "aniline → NHPh* + H*, by N–H scission", "doubts": ["Some of these results are doubtful; see the notes after them."], "sort": "scission of its N–H bond", "lengths_at_its_top_Å": {"N–H, parting": 1.4}, "bader_charge_of_the_gas's_atoms_at_its_end_e": -1.69, "barrier_eV": {"r²SCAN+rVV10": 0.92, "rev-vdW-DF2": 0.9, "optB88-vdW": 0.92, "spread": "0.02 eV (2%)"}, "top_eV": {"r²SCAN+rVV10": -2.55, "rev-vdW-DF2": -2.26, "optB88-vdW": -2.02, "spread": "0.53 eV (21%)"}, "reaction_energy_eV": {"r²SCAN+rVV10": -3.72, "rev-vdW-DF2": -3.34, "optB88-vdW": -3.16, "spread": "0.56 eV (15%)"}, "vibrations": "calculated", "log10_prefactor_per_second_at_400_C": 13.5, "notes_on_the_results": {"doubts": ["By r²SCAN+rVV10 at 400 °C its H could return within a second, so its rate holds only if that H is carried off.", "Its reaction energy is that of a lower form of the product, to which no way was calculated."]}}, "log10_rate_of_the_fastest_reaction_per_site_per_second": {"r²SCAN+rVV10": [5.3, 5.3, 5.3], "rev-vdW-DF2": [5.3, 5.3, 5.3], "optB88-vdW": [5.3, 5.3, 5.3], "spread": [0.0, 0.0, 0.0]}, "other_reactions": [{"equation": "aniline → C₆H₆N* + H*, by C–H scission", "r²SCAN+rVV10": {"reaction_energy_eV": -3.48}}]}, "GaN": {"cell": "1.05 nm², 132 atoms before the gas, 2×2 k-points and 540 eV", "whole_molecule": {"held_by": "1 hydrogen bond between its N and the face's H and 1 hydrogen bond between its H and the face's O", "shortest_distances_Å": {"its N to the face's H": 1.82, "its H to the face's O": 2.1}, "bader_charge_of_the_bound_molecule_e": 0.06, "binding_energy_eV": {"r²SCAN+rVV10": -0.75, "rev-vdW-DF2": -0.67, "optB88-vdW": -0.83, "HSE06-D3(BJ)": -0.77, "ωB97M-V": -0.72, "spread": "0.16 eV (21%)"}, "vibrations": "calculated", "desorption": {"log10_prefactor_per_second_at_400_C": 17.2, "log10_rate_constant_per_second": {"r²SCAN+rVV10": [11.3, 12.6, "at once"], "rev-vdW-DF2": [12.0, "at once", "at once"], "optB88-vdW": [10.5, 12.0, 13.0], "HSE06-D3(BJ)": [11.1, 12.5, "at once"], "ωB97M-V": [11.5, 12.8, "at once"], "spread": [1.5, null, null]}}}, "fastest_reaction_by_r²SCAN+rVV10_at_400_C": {"equation": "OH* + aniline → NHPh* + H₂O", "sort": "condensation of its N–H with the face's O–H group", "lengths_at_its_top_Å": {"N–H, parting": 1.28, "H–O, forming": 1.17, "Ga–N, forming": 2.0}, "barrier_eV": {"r²SCAN+rVV10": 1.09, "rev-vdW-DF2": 1.19, "optB88-vdW": 1.27, "HSE06-D3(BJ)": 1.11, "ωB97M-V": 1.27, "spread": "0.18 eV (17%)"}, "top_eV": {"r²SCAN+rVV10": 0.35, "rev-vdW-DF2": 0.52, "optB88-vdW": 0.44, "HSE06-D3(BJ)": 0.34, "ωB97M-V": 0.54, "spread": "0.20 eV (57%)"}, "reaction_energy_with_the_by_product_in_the_gas_eV": {"r²SCAN+rVV10": 0.49, "rev-vdW-DF2": 0.52, "optB88-vdW": 0.44, "HSE06-D3(BJ)": 0.34, "ωB97M-V": 0.48, "spread": "0.18 eV (37%)"}, "desorption_barrier_of_the_by_product_eV": {"r²SCAN+rVV10": 0.79, "rev-vdW-DF2": 0.71, "optB88-vdW": 0.74, "HSE06-D3(BJ)": 0.73, "ωB97M-V": 0.7, "spread": "0.09 eV (11%)"}, "vibrations": "calculated", "log10_prefactor_per_second_at_400_C": 10.0}, "log10_rate_of_the_fastest_reaction_per_site_per_second": {"r²SCAN+rVV10": [-5.4, -4.7], "rev-vdW-DF2": [-7.1, -6.0, -5.3], "optB88-vdW": [-6.3, -5.4, -4.8], "HSE06-D3(BJ)": [-5.3, -4.6], "ωB97M-V": [-7.3, -6.2, -5.4]}}}, "inhibitor_layers": {"Mo(110)": {"form": "a layer of C₆H₆N from aniline, held by N–Mo and C–Mo bonds (aniline → C₆H₆N* + ½ H₂)", "molecules_in_the_cell": 4, "molecules_per_nm2": 2.6, "height_Å": 2.8, "bonds_to_the_face": {"N–Mo": {"for_each_molecule": 2.2, "mean_Å": 2.29}, "C–Mo": {"for_each_molecule": 9.5, "mean_Å": 2.43}}, "share_of_the_face_hidden_from_above": 0.93, "widest_opening_from_above_Å": 1.1, "widest_opening_with_one_missing_Å": 4.7, "energy_of_adding_the_first_eV": {"r²SCAN+rVV10": -3.3, "rev-vdW-DF2": -3.06, "optB88-vdW": -2.84, "spread": "0.46 eV (14%)"}, "loss_by_H₂": {"equation": "C₆H₆N* + H₂ → aniline + H*", "doubts": ["Some of these results are doubtful; see the notes after them."], "top_eV": {"r²SCAN+rVV10": 1.12, "rev-vdW-DF2": 1.14, "optB88-vdW": 1.23, "spread": "0.11 eV (10%)"}, "note": "In r²SCAN+rVV10 its top is crossed far faster than this, and the rate is set by the escape of what leaves.", "reaction_energy_with_the_by_product_adsorbed_eV": {"r²SCAN+rVV10": -0.27, "rev-vdW-DF2": -0.11, "optB88-vdW": -0.04, "spread": "0.23 eV (85%)"}, "reaction_energy_with_the_by_product_in_the_gas_eV": {"r²SCAN+rVV10": 2.42, "rev-vdW-DF2": 2.2, "optB88-vdW": 2.02, "spread": "0.40 eV (17%)"}, "the_same_with_the_product_settled_to_a_lower_form_which_the_rates_do_not_use_eV": {"r²SCAN+rVV10": 2.03, "rev-vdW-DF2": 1.83, "optB88-vdW": 1.66, "spread": "0.37 eV (18%)"}, "vibrations": "calculated", "notes_on_the_results": {"doubts": ["A stretch of its way has no located saddle, and a higher one may lie there.", "One of its bonds parts where no saddle was located, so its saddle is that of another stage.", "The layer is crowded, in that its weakest molecule gains 0.5 eV less than a lone one in r²SCAN+rVV10. Any one molecule's loss can relieve that, so a fast loss may only thin the layer."]}}}, "GaN": {"form": "a layer of C₆H₆N from aniline, held by N–Ga bonds, in place of some of the face's OH (aniline + OH* → C₆H₆N* + H₂O)", "doubts": ["Some of these results are doubtful; see the notes after them."], "molecules_in_the_cell": 3, "molecules_per_nm2": 2.9, "height_Å": 5.0, "bonds_to_the_face": {"N–Ga": {"for_each_molecule": 1.0, "mean_Å": 2.09}}, "hydrogen_bonds": {"its N–H to the face's O": {"for_each_molecule": 2.0, "mean_Å": 1.87}}, "share_of_the_face_hidden_from_above": 0.71, "widest_opening_from_above_Å": 3.7, "widest_opening_with_one_missing_Å": 5.5, "face's_protons_left_in_the_cell": {"O–H": 9}, "energy_of_adding_the_first_eV": {"r²SCAN+rVV10": 0.07, "rev-vdW-DF2": 0.11, "optB88-vdW": -0.02, "HSE06-D3(BJ)": -0.06, "ωB97M-V": -0.04, "spread": "0.17 eV"}, "notes_on_the_results": {"doubts": ["By r²SCAN+rVV10 this form wouldn't be taken up in 100 s at 100 Pa and then stay for a second, between 100 and 300 °C, so the layer may not form.", "A proton moved as the first molecule relaxed, so that its energy is that of C₆H₇N, and not quite its equation's.", "Its first molecule's energy is +0.07 eV in r²SCAN+rVV10, where the separate calculation of its reactions on the clean face gave +0.49, at another site or in another pose or cell."]}}}, "precursor_on_a_full_layer": {"Mo(110)": {"cell": "1.54 nm², with 140 atoms in the slab and its layer, 2×2 k-points and a cutoff of 510 eV", "doubts": ["Some of these results are doubtful; see the notes after them."], "whole_molecule": {"held_by": "the charge that it has traded with the surface, with hydrogen bonding of its Cl to an inhibitor's H", "shortest_distances_Å": {"its Cl to an inhibitor's H": 2.27}, "height_of_its_Mo_above_the_undisturbed_layer's_highest_heavy_atom_Å": 3.3, "bader_charge_of_the_bound_molecule_e": -0.88, "binding_energy_eV": {"r²SCAN+rVV10": -2.32, "rev-vdW-DF2": -1.84, "optB88-vdW": -2.09, "spread": "0.48 eV (21%)"}, "vibrations": "estimated", "desorption": {"log10_prefactor_per_second_at_400_C": 16.8, "log10_rate_constant_per_second": {"r²SCAN+rVV10": [-4.1, 0.6, 3.5], "rev-vdW-DF2": [0.5, 4.1, 6.4], "optB88-vdW": [-2.0, 2.3, 4.9], "spread": [4.6, 3.5, 2.9]}}}, "fastest_reaction_by_r²SCAN+rVV10_at_400_C": {"equation": "[C₆H₅N]H* + MoCl₅ → [C₆H₅N]MoCl₄* + HCl, where the inhibitor's group is in square brackets", "sort": "an attack at the inhibitor's own N–H", "lengths_at_its_top_Å": {"N–H, parting": 1.53, "H–Cl, forming": 1.43, "Mo–N, forming": 1.88}, "barrier_eV": {"r²SCAN+rVV10": 1.76, "rev-vdW-DF2": 1.5, "optB88-vdW": 1.49, "spread": "0.27 eV (15%)"}, "reaction_energy_with_the_by_product_in_the_gas_eV": {"r²SCAN+rVV10": -0.73, "rev-vdW-DF2": -0.54, "optB88-vdW": -0.74, "spread": "0.20 eV (27%)"}, "desorption_barrier_of_the_by_product_eV": {"r²SCAN+rVV10": 0.6, "rev-vdW-DF2": 0.57, "optB88-vdW": 0.63, "spread": "0.06 eV (10%)"}, "vibrations": "estimated", "log10_prefactor_per_second_at_400_C": 12.0}, "note_on_the_rates": "They take the molecule to wait as the bound ion, whose coverage isn't known. An empty site's rate, which is an upper limit, has a log10 of 2.3 at 400 °C in r²SCAN+rVV10.", "log10_rate_of_the_fastest_reaction_per_site_per_second": {"r²SCAN+rVV10": [-1.2, 1.1], "rev-vdW-DF2": [-2.4, 0.5, 0.4], "optB88-vdW": [-2.3, 0.9, 2.0]}, "notes_on_the_results": {"doubts": ["The bound precursor is partly or wholly an ion, with no bond to the face or the layer. Such ions repel, so this binding holds only for about one to a cell, and doesn't show that they would fill the sites. No hybrid checked that transfer of charge, which semilocal functionals tend to overstate."]}}, "GaN": "It wasn't calculated, since this layer isn't shown to stay at any of these temperatures, by any of the methods."}, "precursor_on_a_layer_with_one_molecule_missing": {"Mo(110)": {"cell": "1.54 nm², with 127 atoms in the slab and its layer, 2×2 k-points and a cutoff of 510 eV", "not_searched": ["No further reaction was searched, since in the learned potential the precursor reacts freely with the face itself."], "whole_molecule": {"held_by": "bonding of its Mo to the face's Mo and bonding of its Cl to the face's Mo", "shortest_distances_Å": {"its Cl to the face's Mo": 2.48, "its Mo to the face's Mo": 2.53}, "height_of_its_Mo_above_the_undisturbed_layer's_highest_heavy_atom_Å": -0.2, "bader_charge_of_the_bound_molecule_e": -2.05, "binding_energy_eV": {"r²SCAN+rVV10": -6.45, "rev-vdW-DF2": -5.9, "optB88-vdW": -5.85, "spread": "0.60 eV (9%)"}, "vibrations": "estimated", "desorption": {"log10_prefactor_per_second_at_400_C": 18.1, "log10_rate_constant_per_second": {"r²SCAN+rVV10": [-42.8, -29.2, -20.6], "rev-vdW-DF2": [-37.5, -25.1, -17.2], "optB88-vdW": [-37.0, -24.7, -16.9], "spread": [5.8, 4.5, 3.7]}}}, "fastest_reaction_by_r²SCAN+rVV10_at_400_C": {"equation": "MoCl₅ → MoCl₄* + Cl*", "doubts": ["Some of these results are doubtful; see the notes after them."], "sort": "scission of its Mo–Cl bond", "reaction_energy_eV": {"r²SCAN+rVV10": -6.49, "rev-vdW-DF2": -5.87, "optB88-vdW": -5.77, "spread": "0.72 eV (11%)"}, "vibrations": "from the clean face and estimated", "notes_on_the_results": {"doubts": ["No barrier was found on the path to its product, so its rate is an upper limit.", "That nothing hinders its way from the gas is the learned potential's finding alone."]}}, "log10_rate_of_the_fastest_reaction_per_site_per_second": {"r²SCAN+rVV10": [4.1, 4.1, 4.0], "rev-vdW-DF2": [4.1, 4.1, 4.0], "optB88-vdW": [4.1, 4.1, 4.0], "spread": [0.0, 0.0, 0.0]}}, "GaN": "It wasn't calculated, since this layer isn't shown to stay at any of these temperatures, by any of the methods."}, "comparison": {"about": "These are calculated steps on ideal slabs, and no forecast of whether or where a film grows, even where the methods agree. A rule that we built on such steps called 22 of 50 published cases of selective deposition rightly (44%), where always saying “no selectivity” gets 25. What follows comes from the same states as the rates above. The precursor's uptake is how often an empty site gains it for at least a second. Where the bound molecule stays that long, every collision is assumed to count, less any that a calculated saddle before that state turns back. Otherwise it's the collisions times the chance of its likeliest reaction that leaves its central atom there. It has a range where a product can fall back or carry that atom off, or where the whole molecule, if it ignored its neighbours, would fill most sites but leaves within a second, as the further step that uses that state up takes a second or no time. Where r²SCAN+rVV10 has a by-product leave within that second, its calculated exit is the further step, and gives no range. By our own criterion the inhibitor stays where a lone molecule takes the layer's form within 100 s at 100 Pa, and then can't return to the gas within a second. A form that loses an H to a metal, or an acidic one to a bare metallic nitride's N or a metal's adsorbed O (whose hop to the metal is assumed), stays instead unless it's over 0.2 eV uphill in free energy, with that H adsorbed or gone as H₂ at 0.1 Pa, and always where we lack the H's energy. The layer is then taken to be complete, unless heat removes one of its molecules, or takes one over the top of a scission on a metal (other than a β hydrogen's), within a second, which may only thin it, and the precursor then has no rate. Nor has it where a form that wouldn't last crosses such a top, or loses one of two fragments other than H, sooner than it returns to the gas. Otherwise, where no form stays the surface is taken to be clean, though a few molecules may still break there, and where only another form does, whose layer wasn't calculated, the precursor has no rate. A layer is full by our own cut-off on what a further molecule gains, and a missing molecule's site is as it was before the inhibitor came. Further bonds, cross-links and reactions of a molecule's leftover ligands are left out, and only a few sorts of loss were searched. A form that has given off a by-product is assumed not to return, though on a hydroxylated oxide it might, by taking a neighbouring OH's proton.", "the_inhibitor's_fate": {"Mo(110)": {"note": "These leave out its decomposition, which has no calculated rate.", "r²SCAN+rVV10": ["stays unless it decomposes", "stays unless it decomposes", "stays unless it decomposes"], "rev-vdW-DF2": ["stays unless it decomposes", "stays unless it decomposes", "stays unless it decomposes"], "optB88-vdW": ["stays unless it decomposes", "stays unless it decomposes", "stays unless it decomposes"]}, "GaN": {"r²SCAN+rVV10": ["doesn't stay by the paths that were found", "doesn't stay by the paths that were found", "doesn't stay by the paths that were found"], "rev-vdW-DF2": ["doesn't stay by the paths that were found", "doesn't stay by the paths that were found", "doesn't stay by the paths that were found"], "optB88-vdW": ["doesn't stay by the paths that were found", "doesn't stay by the paths that were found", "doesn't stay by the paths that were found"], "HSE06-D3(BJ)": ["doesn't stay by the paths that were found", "doesn't stay by the paths that were found", "doesn't stay by the paths that were found"], "ωB97M-V": ["doesn't stay by the paths that were found", "doesn't stay by the paths that were found", "doesn't stay by the paths that were found"]}}, "log10_of_the_precursor's_uptake_on_Mo(110)_over_that_on_GaN": {"without the inhibitor": {"r²SCAN+rVV10": [0.2, 1.5, 2.5], "rev-vdW-DF2": ["0.0 to 2.1", 3.2, 3.9], "optB88-vdW": [0.5, 1.9, 2.8], "spread": [1.9, 1.7, 1.4]}}, "at_400_C": {"the inhibitor": "By r²SCAN+rVV10, on Mo(110) the inhibitor stays unless it decomposes, and on GaN it doesn't stay by the paths that were found. On Mo(110) no rate is given for the layer's loss by heat. On GaN the inhibitor would react in about 10^4.7 s, so a longer dose or a slightly lower barrier would leave some of it. The film's own surface is like Mo(110), so in this model further doses of the inhibitor would fare on the film as they do there.", "without the inhibitor": "By r²SCAN+rVV10, on Mo(110) the precursor binds by 6.8 eV and stays, and is assumed to be taken up at every collision, which is an upper limit, as any barrier on its way in is left out. On GaN the precursor is taken up by reacting (O–H* + MoCl₅ → O–MoCl₄* + HCl), at about 10^3 s⁻¹. On GaN part of that reaction's way has no calculated top, so the rate may be too high. On GaN a reaction whose path wasn't found could be faster. Its calculated uptake is at least tenfold faster on Mo(110) by all 3 methods. It's over 1 s⁻¹ on both by all 3 methods."}}, "run_times": {"about": "Measured hours of all the calculations that this pair draws on, most of which other records share. A card is a GPU.", "programs": ["dft", "dft", "PET-MAD-S 1.6.0", "dft-python", "simple-dftd3 1.7"], "r²SCAN+rVV10": {"core_hours": 1649.11, "card_hours": 0.94}, "rev-vdW-DF2": {"core_hours": 134.09}, "optB88-vdW": {"core_hours": 146.79}, "HSE06-D3(BJ)": {"core_hours": 241.23}, "ωB97M-V": {"core_hours": 546.35, "card_hours": 0.01}, "searches, and other runs": {"core_hours": 426.73, "card_hours": 0.27}}}